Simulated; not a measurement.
{"formula": "MgB2", "space_group": "P6/mmm", "property": "the optical frequencies, with the atoms that move in each", "method": {"name": "lattice dynamics at Γ, starting from the crystal as relaxed in optB86b-vdW", "program": "VASP 6.6.1", "run_in": "optB86b-vdW", "as_run": ["VASP calculated the vibrations at Γ from displacements in optB86b-vdW, for the relaxed crystal."], "in_general": "The harmonic frequencies at the zone centre of the primitive cell are calculated in the ground state's own method and magnetic order, for a metal or an insulator. They leave out the longitudinal shift, anharmonicity and the rest of the zone, so they can't show that a crystal is stable. Against 15 or more crystals' measurements, r²SCAN's and HSE06's highest frequency was typically 2 or 3% off, more if soft. Our DFT code gives the force constants, or VASP the forces on displaced atoms, from which our own scripts take them. The scripts impose the crystal's symmetry and the acoustic sum rule, and find the modes."}, "notes": ["VASP calculated the vibrations at Γ from displacements in optB86b-vdW, for the relaxed crystal."], "structure": {"cell": {"a": 3.076, "c": 3.506}, "sites": [["Mg", "1a", 0, 0, 0], ["B", "2d", "1/3", "2/3", 0.5]], "relaxed_in": "optB86b-vdW", "starting_structure": "a measured one from the Crystallography Open Database"}, "values": {"lowest_optical_vibration_at_Γ_in_cm⁻¹": 337, "highest_vibration_at_Γ_without_the_longitudinal_shift_in_cm⁻¹": 682}, "notes_on_the_results": {"notes": ["Optical vibrations at Γ in cm⁻¹, each with the element that has the largest share of its kinetic energy: 337 (×2, 53% B), 405 (53% B), 540 (×2, 100% B), 682 (100% B).", "Each element's frequency in cm⁻¹, if one of its atoms moved in every primitive cell, all in step, with the other atoms held, as a root mean square over sites and directions: Mg 247 and B 457. That leaves out the forces between an atom and its own copies, the nearest 3.1 Å away, so an atom that moved alone could be far faster. The root mean square of all the frequencies at Γ, with the three acoustic ones as zero, is 400 cm⁻¹."]}, "run_times": {"this_calculation": ["VASP, optB86b-vdW forces in one displaced cell for Γ phonons, 4 runs (3 atoms, 8,379 k-points): 41 s to 1.8 min each on 16 vCPUs, summing to 4.2 min."]}}